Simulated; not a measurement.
{"formula": "Mn3FeN4", "space_group": "I-42m", "property": "orbital make-up of the electronic states", "method": {"name": "r²SCAN, with Löwdin's projections of the states", "program": "our DFT code", "known_error": "In our tests on 61 crystals, our DFT code and VASP agreed within 0.05 eV on a centre and 1 point on a share nine times in ten, but another choice of orbitals often changes a share by 10 to 60% of itself, and typically moves a centre by 0.1 eV, or by 0.3 for an early metal's d and 0.7 for a metal's p."}, "notes": ["Our DFT code projects the states on free atoms' orbitals, made orthogonal by Löwdin's method, and our own script averages over energy, so counts and shares are approximate.", "A shell's centre is the mean energy of the middle 80% of its filled states, over all its element's atoms, and its marks are the means around their 10% and 90% points. Its count includes its share of the bonds, so a formally empty shell has one too.", "What a shell has below the lowest energy that is counted, as in the 2s bands of N, O and F, is left out, so its count can be short.", "Energies are from the Fermi level, and states are counted down to −12 eV. A shell may have gaps between its marks, so its centre is a mean and needn't be a level. Weight in a distant band can pull a mark far out, and the centre too.", "Densities of states are of both spins, and are converged to about 5%, except beside narrow peaks and in dips. Those at the Fermi level are averaged over about 0.1 eV, so beside a steep edge they take in its tail.", "The rest of the states lies in shells that aren't named, such as most elements' outer s, or in no orbital, as between the atoms. Most metals' empty p shells aren't projected on, so their neighbours' counts and shares take in part of that weight.", "The remaining notes are on the crystal's structure and ground state.", "r²SCAN can give a metal moments that are too large, or that the real one lacks, and can choose the wrong order.", "r²SCAN's large moments on Mn made several metals' volumes over 5% too large in our tests."], "structure": {"cell": {"a": 4.427, "c": 8.998}, "sites": [["Mn", "2a", 0, 0, 0], ["Mn", "4d", 0, 0.5, 0.25], ["Fe", "2b", 0, 0, 0.5], ["N", "8i", 0.252, 0.252, 0.377]], "relaxed_in": "r²SCAN", "starting_structure": "a calculated one from the Alexandria database"}, "values": {"filled_shells": {"Mn 3d": {"electrons_per_atom": 5.2, "centre_eV": -3.69, "lower_mark_eV": -6.2, "upper_mark_eV": -1.1}, "Fe 3d": {"electrons_per_atom": 6.3, "centre_eV": -3.38, "lower_mark_eV": -6.0, "upper_mark_eV": -1.0}, "N 2p": {"electrons_per_atom": 4.3, "centre_eV": -4.9, "lower_mark_eV": -6.6, "upper_mark_eV": -1.7}}, "states_at_the_fermi_level_per_eV_per_atom": 0.21, "mean_states_per_eV_per_atom_in_ranges_from_the_fermi_level": {"−1.5 to 0 eV": 0.44, "−0.3 to 0 eV": 0.24, "0 to 0.3 eV": 0.33, "0 to 1.5 eV": 0.57}, "shares_at_the_fermi_level_percent": {"Mn 3d": 44, "N 2p": 35, "Fe 3d": 14, "the rest": 7}, "states_at_the_fermi_level_per_eV_per_atom_of_its_element": {"Mn 3d": 0.24, "Fe 3d": 0.22, "N 2p": 0.14}}, "ground_state": {"method": "r²SCAN", "program": "our DFT code", "energy_above_hull_meV_per_atom": 69, "magnetic_order": "ferrimagnetic"}, "notes_on_the_results": {"notes": ["Within 1.5 eV of the Fermi level the density of states, per eV and atom and averaged over about 0.1 eV, is highest (0.94) at the upper end of that range. Within 1.5 eV of the Fermi level it is lowest (0.19) at −0.05 eV."]}, "run_times": {"this_property": ["Our DFT code, r²SCAN single point with density of states (8 atoms, 9×9×9 k-mesh, 17×17×17 k-mesh for the density of states, spin-polarised): 49 s on 16 vCPUs (AMD EPYC)."]}}